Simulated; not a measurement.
{"formula": "SrMnSn2Br8", "space_group": "P2/m", "property": "magnetic ordering temperature, exchange couplings and magnons", "method": {"name": "r²SCAN+U+rVV10 (U = 1.7 eV on Mn) fit to collinear orders' energies, with a classical Monte Carlo", "program": "The DFT code and UppASD 6.0.2", "known_error": "On oxides and fluorides with a U it was mostly too low, and came within a quarter of the measured ordering temperature for 7 of 9 in our first test but only 1 of 11 in a second, where it gave 0.1 to 2 times the measured one, and it was far too high for a ferromagnetic iodide."}, "notes": ["The couplings are from the energies of collinear orders, with the relaxed crystal held. 12 runs were made, in cells of up to 24 atoms. The k-meshes have 12 to 18 points.", "The Curie–Weiss temperature is much rougher than an ordering temperature, and can have the wrong sign where couplings compete.", "With the same couplings, quantum spins S would have mean-field and Curie–Weiss temperatures (S + 1)/S times as large as these classical ones.", "With a U the couplings and magnons may still be too strong. Classical spins order too low, which can hide that in the temperature.", "The values leave out spin–orbit coupling.", "The remaining notes are on the crystal's structure and ground state.", "In our tests on five chlorides and bromides, the gap in r²SCAN with a U was up to 1.5 eV too narrow.", "r²SCAN+U+rVV10 can choose the wrong magnetic order, or give one to a crystal that really has none."], "caution": "Some of these results are doubtful; see the notes after them.", "values": {"neel_temperature_K": null}, "structure": {"cell": {"a": 6.574, "b": 8.635, "c": 6.948, "beta": 90.51}, "sites": [["Sr", "1a", 0, 0, 0], ["Mn", "1b", 0, 0.5, 0], ["Sn", "2l", 0.5, 0.2633, 0.5], ["Br", "2m", 0.2541, 0, 0.6411], ["Br", "2n", 0.2273, 0.5, 0.6721], ["Br", "4o", 0.242, 0.2762, 0.1455]], "relaxed_in": "r²SCAN+U+rVV10 (U = 1.7 eV on Mn)", "starting_structure": "a calculated one from the Alexandria database"}, "ground_state": {"method": "r²SCAN+U+rVV10", "program": "dft", "energy_above_hull_meV_per_atom": 65, "magnetic_order": "antiferromagnetic"}, "notes_on_the_results": {"notes": ["The fit is too poor for any of the figures below to be given as a value. Such a misfit comes from couplings of more than two spins, from orbitals that are filled differently in different orders, or from longer couplings than could be fitted.", "They are fitted to E = −Σ J e·e over pairs of unit vectors, so a positive J favours parallel spins. There are 3 couplings, out to 8.6 Å, which take in those of longer bonds. Of the couplings, 2 are too small to tell from none, and taken as none. The fit misses the energies by 0.55 meV per spin, where those energies span 1.8 meV per spin. The spins are Mn 5.0 μB, by the orders' net moments.", "The chief couplings in meV, each with the first atom's number of such neighbours and how their spins lie: Mn–Mn −0.54 (2 at 6.57 Å, opposed).", "All of one atom's couplings add up to: Mn +1.07 meV. In such a sum each counts as positive where it favours this order. In the model, parallel spins lie 1.1 meV per spin above this order, with the structure held.", "In the model this order is stable against every small turn, so no spiral, canting or other order lies lower.", "In a classical Monte Carlo (UppASD) it orders at 0.14 K, against 4.1 K in mean field. Its couplings of over a twentieth of the strongest join the spins only into chains. The Monte Carlo's figure then rests on what little holds the order together, and on the shape of the sample that was simulated, so it isn't given as a value. Whether and where the real crystal orders would also depend on quantum fluctuations and on the anisotropy, which is left out. The Curie–Weiss temperature is −4.1 K for these classical spins.", "Magnons, by UppASD's linear spin-wave theory without anisotropy: their band is 0.43 meV wide, and long waves travel at 0.43 km/s in the fastest direction. The long waves' speed in the slowest direction couldn't be settled."]}, "run_times": {"this_property": ["r²SCAN+U+rVV10 single point, 12 runs (24 atoms, spin-polarised): from 10 s (12 k-points) to 21 s (18 k-points) on 16 vCPUs (Intel Xeon), summing to 3.1 min.", "UppASD, classical Heisenberg Monte Carlo temperature scan with the model's ground state and spin waves (2 spins and 2 couplings per cell, supercells of some thousands of spins): 27 s on 16 vCPUs (AMD EPYC).", "Together these used 57 vCPU-minutes."]}}